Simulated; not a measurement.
{"formula": "BaMnIrP2", "space_group": "I-4m2", "property": "Mössbauer parameters", "of": {"nucleus": "193Ir"}, "method": {"name": "r²SCAN", "program": "dft", "known_error": "These runs use the DFT code's usual PAW data, as the ground state did."}, "notes": ["The hyperfine field rests on the calculated magnetic order, leaves out its orbital and dipolar parts, which can be as large, and isn't given as a value. It has hardly been tested at this nucleus, and may be several times off.", "Spin–orbit coupling is left out, which can move the gradients at and beside Ir. In our tests it moved some heavy elements' by next to nothing, and Bi's in Bi₂Se₃ by over half.", "The gradients are those of the magnetic state, whose order, uneven filling of the orbitals or slight distortion can give a site a gradient or an asymmetry that the structure's symmetry forbids.", "The remaining notes are on the crystal's structure and ground state.", "r²SCAN can give a metal moments that are too large, or that the real one lacks, and can choose the wrong order."], "structure": {"cell": {"a": 3.975, "c": 12.633}, "sites": [["Ba", "2a", 0, 0, 0], ["Mn", "2c", 0, 0.5, 0.25], ["Ir", "2d", 0, 0.5, 0.75], ["P", "4e", 0, 0, 0.3493]], "relaxed_in": "r²SCAN", "starting_structure": "a calculated one from the Open Quantum Materials Database"}, "values": {"sites": {"Ir": {"isomer_shift_mm_per_s": -0.12, "quadrupole_splitting_mm_per_s": 2.42, "Vzz_1e21_V_per_m2": 15.7, "asymmetry": 0.01, "Vzz_axis": "along c", "contact_hyperfine_field_T": null}}}, "ground_state": {"method": "r²SCAN", "program": "dft", "energy_above_hull_meV_per_atom": 70, "magnetic_order": "antiferromagnetic"}, "notes_on_the_results": {"notes": ["The parameters are for atoms at rest. Velocities are for the γ ray of 73 keV. The splitting has the sign of eQVzz, for the ground level's tabulated quadrupole moment Q of +751 mb (Stone, IAEA, INDC(NDS)-0833, 2021).", "At Ir the calculation gives a contact hyperfine field of size 0.2 T.", "By Löwdin's projections in the DFT code, Ir's d orbitals hold 8.08 electrons, and dxy + dx²−y² − (dxz + dyz)/2 − dz² is −0.08, with z along the axis of Vzz. These counts move charge from anions to cations, so they compare only between sites with like neighbours, and to about 0.03 electron. A positive imbalance makes Vzz more positive, but uneven p orbitals, which aren't counted, often outweigh it.", "The isomer shift is against Ir metal, from the density at the nucleus by a straight line that is fitted to the measured shifts of 7 sites. So few sites make the known error itself unsure, and five of them are complex ions, which we calculated in salts of our own choice."]}, "run_times": {"this_property": ["r²SCAN single point with electric field gradients (10 atoms, 2,048 k-points, spin-polarised): 78 s on 16 vCPUs (Intel Xeon).", "r²SCAN single point with electric field gradients on a coarser k-mesh as a check (10 atoms, 900 k-points, spin-polarised): 4.1 min on 4 vCPUs (Intel Xeon).", "r²SCAN single point (10 atoms, 504 k-points, spin-polarised): 72 s on 16 vCPUs (AMD EPYC).", "Together these used 56 vCPU-minutes."]}}